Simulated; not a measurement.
{"formula": "MnFeZn6", "space_group": "P4/mmm", "property": "magnetic ground state among collinear orders", "method": {"name": "r²SCAN", "program": "dft", "known_error": "On metals of V to Ni other than oxides and halides in our tests, it told rightly whether a magnet has a net moment or is an antiferromagnet in 82 of 96, made strong magnets' net moments 14% too large on average, and gave moments to 13 of 22 that have no magnetic order. Its competing phases and elements may have used any of our builds. Put on one zero, their energies agreed within 0.13 meV per atom in nine of ten, but about one magnetic run in fifty ended in another state."}, "notes": ["The moments are spins alone, and a site's is that within a sphere whose radius is about 0.4 of its atom's shortest bond.", "A label such as Zn1 counts that element's sites, in the structure's order.", "Moments that are too large can reverse the polarisation's sign, as they do in iron.", "r²SCAN puts the magnetic metals Cr, Fe and Co too low in energy beside many of their compounds, so one that has been made can seem unstable, most of all where that element is among its competing phases.", "In our tests r²SCAN made most magnetic metals' net moments too large, a few by over half. A weak moment can be several times too large, and even a large one may not be real."], "caution": "Some of these results are doubtful; see the notes after them.", "structure": {"cell": {"a": 5.381, "c": 3.714}, "sites": [["Mn", "1a", 0, 0, 0], ["Fe", "1c", 0.5, 0.5, 0], ["Zn", "2f", 0, 0.5, 0], ["Zn", "4k", 0.2544, 0.2544, 0.5]], "relaxed_in": "r²SCAN", "starting_structure": "a calculated one from the Alexandria database"}, "values": {"magnetic_order": "ferromagnetic", "kind_of_order_is_decided_in_this_method": true, "net_moment_μB_per_formula_unit": 5.6, "magnetisation_T": 0.61, "site_moments_μB": {"Mn": 3.59, "Fe": 2.58, "Zn1": -0.06, "Zn2": -0.07}, "spin_polarisation_at_fermi_level_percent": -26, "list_of_orders": [{"order": "parallel spins", "energy_meV_per_magnetic_atom": 0}, {"order": "spins opposed in half of the Mn–Mn pairs at 3.69 Å, half of the Fe–Fe pairs at 3.69 Å and none of the Fe–Mn pairs at 3.81 Å", "energy_meV_per_magnetic_atom": 52}, {"order": "spins opposed in all of the Mn–Mn pairs at 3.69 Å, all of the Fe–Fe pairs at 3.69 Å and half of the Fe–Mn pairs at 3.81 Å", "energy_meV_per_magnetic_atom": 56}, {"order": "Fe opposed to Mn (spins opposed in none of the Mn–Mn pairs at 3.69 Å, none of the Fe–Fe pairs at 3.69 Å and all of the Fe–Mn pairs at 3.81 Å)", "energy_meV_per_magnetic_atom": 73}]}, "ground_state": {"method": "r²SCAN", "program": "dft", "energy_above_hull_meV_per_atom": 4}, "notes_on_the_results": {"notes": ["By their coarse meshes of k-points, the list's energies can be several meV off.", "The polarisation is averaged over about 0.1 eV, and is negative since it favours the minority spin.", "This is the lowest state found from 11 collinear starts. The list's distances and energies, per Mn or Fe atom, are from rougher runs with fewer k-points, on the structure relaxed from parallel spins. With the two compared states relaxed and with the full k-points, the best other state (spins opposed in all of the Mn–Mn pairs at 3.69 Å, all of Fe–Fe at 3.69 Å and half of Fe–Mn at 3.81 Å) lies 47 meV per Mn or Fe atom higher. The list leaves out further states, from +64 up."]}}